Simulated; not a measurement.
{"formula": "FeIr6Ga", "space_group": "P4/mmm", "property": "plasma frequency and Fermi velocity", "method": {"name": "r²SCAN", "program": "The DFT code and BoltzTraP2 26.3.1", "known_error": "In our tests on 28 metals, its plasma frequencies missed the measured ones by 13% in the median and were mostly too high, most of all in the magnets Fe and FeSn, at 1.7 and 2.6 times the measured."}, "notes": ["BoltzTraP2 interpolated the bands from 2907 irreducible k-points. The sums over the Fermi surface are at 300 K, without spin–orbit coupling. The plasma frequency is Drude's, unscreened. All electrons are taken to have one mean free path λ, which isn't calculated. Correlations that make electrons heavier are left out.", "These are the figures of the magnetic order that is given, and can change much with that order.", "The remaining notes are on the crystal's structure and ground state.", "r²SCAN puts the magnetic metals Cr, Fe and Co too low in energy beside many of their compounds, so one that has been made can seem unstable, most of all where that element is among its competing phases.", "r²SCAN can give a metal moments that are too large, or that the real one lacks, and can choose the wrong order."], "caution": "The crystal's structure or ground state is in some doubt; see the notes after the results.", "values": {"plasma_frequency_eV": 5.01, "rms_fermi_velocity_1e5_m_per_s": 3.88, "resistivity_times_mean_free_path_1e-16_ohm_m2": 8.52, "lowest_plasma_frequency_eV": 4.61, "highest_plasma_frequency_eV": 5.21, "resistivity_times_mean_free_path_along_best_axis_1e-16_ohm_m2": 8.03, "resistivity_times_mean_free_path_along_worst_axis_1e-16_ohm_m2": 9.71, "spin_polarisation_of_current_percent": 6}, "structure": {"cell": {"a": 3.838, "c": 7.61}, "sites": [["Fe", "1a", 0, 0, 0], ["Ir", "1c", 0.5, 0.5, 0], ["Ir", "1d", 0.5, 0.5, 0.5], ["Ir", "4i", 0, 0.5, 0.2458], ["Ga", "1b", 0, 0, 0.5]], "relaxed_in": "r²SCAN", "starting_structure": "a calculated one from the Alexandria database"}, "ground_state": {"method": "r²SCAN", "program": "dft", "energy_above_hull_meV_per_atom": 96, "magnetic_order": "ferromagnetic", "kind_of_order_is_decided_in_this_method": false}, "notes_on_the_results": {"notes": ["The plasma frequency is 5.21 eV in the ab plane and 4.61 along c, with a root mean square of 5.01.", "The resistivity times λ is 8.03 × 10⁻¹⁶ Ω m² in the ab plane and 9.71 along c, with a harmonic mean of 8.52.", "The mean plasma frequency is 3.65 eV for the majority spin and 3.44 eV for the minority spin, which add in squares. In these sums the two spins have 0.44 and 0.46 states per eV and atom, with root-mean-square velocities of 4.04 and 3.71 × 10⁵ m/s. With one relaxation time, the current's spin polarisation is 6%, in favour of the majority spin.", "The remaining notes are on the crystal's structure and ground state.", "The magnetic order is undecided, since the lowest states are too close to rank with confidence."]}, "run_times": {"this_property": ["r²SCAN single point with band energies, 14 runs (8 atoms, 800 k-points, spin-polarised): from 17 s (bands at 75 k-points) to 28 s (bands at 582 k-points) on 16 vCPUs, summing to 5.1 min.", "BoltzTraP2, band interpolation and Boltzmann transport, 5 runs (8 atoms): from 9 s (19 bands, 175 irreducible k-points) to 75 s (19 bands, 2,907 irreducible k-points) on 4 vCPUs (Intel Xeon), summing to 2.1 min.", "Together these used 90 vCPU-minutes."]}}